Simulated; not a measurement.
{"formula": "Mn6CoRu5", "space_group": "Immm", "property": "Bader charges", "method": {"name": "r²SCAN, with Bader's analysis of the density", "program": "our DFT code", "known_error": "In our tests on over 100 crystals, our DFT code's and VASP's mean charges of an element differed by 0.01 e in the median, and by about 0.3 e at most, in perchlorates, where our DFT code's match a calculation with all the electrons."}, "notes": ["Sites are numbered by element in the order of the structure's list, and are given only where an element's atoms differ by 0.05 e or more.", "A Bader charge is not an oxidation state: in a salt it's usually smaller, and in an alloy it also counts how the atoms share the space.", "Our own script averages the atoms' charges, and gives any maximum of the density on a bond between two like atoms of a non-metal or metalloid to those atoms.", "Electrons between the atoms, as in an electride, count as an atom's unless the density has a maximum there.", "The remaining notes are on the crystal's structure and ground state.", "r²SCAN puts the magnetic metals Cr, Fe and Co too low in energy beside many of their compounds, so one that has been made can seem unstable, most of all where that element is among its competing phases.", "r²SCAN can give a metal moments that are too large, or that the real one lacks, and can choose the wrong order.", "r²SCAN's large moments on Mn made several metals' volumes over 5% too large in our tests."], "values": {"mean_charges_e": {"Mn": 0.66, "Co": -0.35, "Ru": -0.72}, "charges_of_unlike_sites_e": {"Ru1": -0.74, "Ru2": -0.75, "Ru3": -0.67}, "mean_basin_volumes_Å3": {"Mn": 10.2, "Co": 12.8, "Ru": 16.8}}, "structure": {"cell": {"a": 4.204, "b": 5.961, "c": 12.602}, "sites": [["Mn", "4g", 0, 0.2398, 0], ["Mn", "8l", 0, 0.2554, 0.3375], ["Co", "2b", 0, 0.5, 0.5], ["Ru", "2c", 0.5, 0.5, 0], ["Ru", "4i", 0, 0, 0.1711], ["Ru", "4j", 0.5, 0, 0.3329]], "relaxed_in": "r²SCAN", "starting_structure": "a calculated one from the Alexandria database"}, "ground_state": {"method": "r²SCAN", "program": "our DFT code", "energy_above_hull_meV_per_atom": 33, "magnetic_order": "ferromagnetic"}, "run_times": {"this_property": ["Our DFT code, r²SCAN single point with Bader charges (12 atoms, 540 k-points, spin-polarised): 71 s on 16 vCPUs (Intel Xeon)."]}}